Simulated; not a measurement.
{"material": "Mo₃P on GaSb(110)", "family": "metallic compounds on III–V and II–VI semiconductors", "design": {"semiconductor": "GaSb", "face": "(110)", "contact": "Mo3P"}, "name": "Mo₃P on GaSb(110)", "semiconductor": "GaSb", "semiconductor_face": "(110)", "contact": "Mo3P", "contact_structure": "relaxed from COD 4333614", "contact_space_group": "I-42m", "spin": "none, so any magnetic order is left out", "terminating_element": null, "segregated_element": null, "method": "Periodic cells of alternating semiconductor and contact, each with two interfaces and its own orientation of the contact, which takes the strain. The learned potential PET-MAD chose each cell's endings and arrangement. Our DFT code then relaxed all but the semiconductor's middle in r²SCAN (PAW, 480 eV). A barrier joins r²SCAN's Fermi level to the bulk's HSE06 band edges through the electrostatic potential in that middle, with spin–orbit coupling in the valence edge. It and the interface energy are means of the cell's two interfaces. The interface energy is against the bulk semiconductor and the strained contact, whose strain energy is the learned potential's, at the chemical potentials given, which are in the middle of any range that is left free, and against the pure element for any added atoms. That with no reservoir has each cell at the potentials that favour it least, of those that the two crystals allow. A relaxation has settled once its forces are under 0.12 eV/Å and the next step promises under 0.03 eV, or once they are under 0.35 eV/Å and two steps have gained under 0.03 eV.", "check_against_measurements": {"summary": "This method failed its comparison with measurements on such contacts. Against 47 published barriers of cleanly laid contacts on III–V crystals, nearly all pure metals and two on an antimony-covered face, it was 0.30 eV off (root mean square), and 0.19 eV too low on average. The difference between two contacts on one crystal was 0.22 eV off, which is worse than the 0.17 eV of predicting none, though the difference between two semiconductors under one metal did beat that. These compounds, the ordered alloys and interface energies are unchecked. So these values are this method's, and aren't known to be a real contact's.", "properties": {}}, "notes": ["every interface is clean and at 0 K; the search lets the outer 3 to 4 Å of each crystal mix, which for a reactive metal can take up most or all of the contact, as that may be only 11 Å thick", "the search is short and can miss the lowest arrangement, and the barriers have no image lowering or band bending", "the k-mesh is shifted to leave out the zone's centre, so states at a band's very edge aren't sampled; a negative barrier means that the Fermi level lies in the band, and its size is rough", "VASP supplied the band edges' small steps from the k-mesh to the true extrema, and the spin–orbit shift"], "electron_barrier_eV": 0.39, "hole_barrier_eV": 0.15, "hse06_band_gap_eV": 0.54, "interface_energy_J_per_m2": 1.2, "interface_energy_with_no_reservoir_J_per_m2": 1.35, "values_are": "means over the cells", "cells_without_a_result": 0, "barrier_standard_error_eV": 0.07, "barrier_standard_error_is": "from the 0.14 eV by which such a contact's cells usually scatter", "chemical_potentials_against_the_elements_eV": {"Ga": -0.23, "Sb": -0.23, "Mo": -0.24, "P": -0.72}, "cells": [{"contact_face": "(110)", "contact_strains_percent": [3.9, 2.2], "area_angstrom2": 106.4, "formula": "Ga49Mo96P36Sb50", "electron_barrier_eV": 0.37, "hole_barrier_eV": 0.16, "interface_energy_J_per_m2": 1.15, "k_mesh": [4, 2, 1], "largest_force_eV_per_angstrom": 0.114, "relaxation_settled": true, "thickest_mixed_layer_angstrom": 0.0, "contact_atoms": 132, "contact_atoms_over_3.6_angstrom_from_the_semiconductors": 96, "structure_from_the_learned_potential": {"lattice_angstrom": [[4.336, 6.132, 0.0], [-13.008, 6.132, 0.0], [-3.605, -1.122, 45.439]], "species": ["Mo", "Mo", "Mo", "Mo", "Mo", "Mo", "Mo", "Mo", "Mo", "Mo", "Mo", "Mo", "Mo", "Mo", "Mo", "Mo", "Mo", "Mo", "P", "P", "P", "P", "P", "P", "Mo", "Mo", "Mo", "Ga", "Ga", "Sb", "Sb", "Sb", "Sb", "Ga", "Ga", "Sb", "Sb", "Ga", "Sb", "Ga", "Ga", "Sb", "Ga", "Sb", "Sb", "Sb", "Ga", "Ga", "Ga", "Sb", "Sb", "Ga", "Sb", "Sb", "Sb", "Sb", "Ga", "Ga", "Ga", "Ga", "Sb", "Sb", "Sb", "Sb", "Ga", "Ga", "Ga", "Ga", "Sb", "Sb", "Sb", "Sb", "Ga", "Ga", "Ga", "Ga", "Sb", "Sb", "Sb", "Sb", "Ga", "Ga", "Ga", "Ga", "Sb", "Sb", "Sb", "Sb", "Ga", "Ga", "Ga", "Ga", "Sb", "Sb", "Sb", "Sb", "Ga", "Ga", "Ga", "Ga", "Sb", "Ga", "Ga", "Sb", "Ga", "Ga", "Sb", "Sb", "Ga", "Sb", "Sb", "Ga", "Sb", "Sb", "Ga", "Ga", "Sb", "Ga", "Ga", "Ga", "Sb", "Sb", "Sb", "Ga", "Sb", "Ga", "Mo", "Mo", "Mo", "P", "P", "P", "P", "P", "P", "Mo", "Mo", "Mo", "Mo", "Mo", "Mo", "Mo", "Mo", "Mo", "Mo", "Mo", "Mo", "Mo", "Mo", "Mo", "Mo", "Mo", "Mo", "P", "P", "P", "P", "P", "P", "Mo", "Mo", "Mo", "Mo", "Mo", "Mo", "Mo", "Mo", "Mo", "Mo", "Mo", "Mo", "Mo", "Mo", "Mo", "Mo", "Mo", "Mo", "P", "P", "P", "P", "P", "P", "Mo", "Mo", "Mo", "Mo", "Mo", "Mo", "Mo", "Mo", "Mo", "Mo", "Mo", "Mo", "Mo", "Mo", "Mo", "Mo", "Mo", "Mo", "P", "P", "P", "P", "P", "P", "Mo", "Mo", "Mo", "Mo", "Mo", "Mo", "Mo", "Mo", "Mo", "Mo", "Mo", "Mo", "Mo", "Mo", "Mo", "Mo", "Mo", "Mo", "P", "P", "P", "P", "P", "P"], "cartesian_positions_angstrom": [[-1.318, 8.351, -16.952], [-2.607, 1.302, -16.941], [-5.486, 5.407, -16.879], [-8.394, 9.462, -16.857], [-8.548, 6.302, -16.857], [1.568, 4.242, -16.867], [-2.603, 5.791, -16.572], [-5.513, 9.839, -16.524], [0.258, 1.672, -16.528], [-11.277, 5.755, -15.336], [-4.095, 7.781, -15.327], [-1.183, 3.732, -15.351], [-3.976, 3.363, -14.94], [-7.123, 4.16, -14.914], [3.246, 5.387, -14.921], [0.144, 6.228, -14.896], [-10.063, 8.307, -14.823], [-6.894, 7.417, -14.812], [-1.655, 7.996, -14.607], [-2.16, 1.542, -14.57], [-7.952, 9.725, -14.465], [-8.951, 5.919, -14.464], [-5.032, 5.625, -14.463], [1.103, 3.882, -14.463], [-5.576, 9.875, -13.729], [-2.635, 5.929, -13.754], [0.148, 1.648, -13.705], [-1.919, 3.65, -12.772], [-7.849, 11.544, -12.653], [-3.359, 8.6, -12.518], [-10.609, 7.92, -12.07], [-0.286, 6.644, -12.095], [-6.367, 7.716, -11.965], [-9.548, 5.504, -11.84], [-4.34, 5.908, -11.833], [-1.61, 1.26, -11.501], [-8.577, 10.854, -9.959], [-2.276, 9.123, -9.877], [0.065, 4.703, -9.879], [-10.738, 9.342, -9.834], [-6.578, 9.144, -9.694], [-4.359, 4.428, -9.673], [-2.038, 3.116, -9.643], [-8.726, 4.567, -9.549], [-10.841, 7.758, -7.654], [-2.193, 7.616, -7.649], [-8.62, 12.268, -7.646], [0.023, 6.131, -7.623], [-4.368, 6.086, -7.593], [-6.522, 7.626, -7.549], [-2.13, 1.519, -7.534], [-8.72, 6.199, -7.506], [-8.672, 4.599, -5.42], [-4.336, 4.599, -5.42], [-8.672, 10.731, -5.42], [0.0, 4.599, -5.42], [-6.504, 9.198, -5.42], [-6.504, 3.066, -5.42], [-10.84, 9.198, -5.42], [-2.168, 3.066, -5.42], [-6.504, 7.665, -3.252], [-2.168, 7.665, -3.252], [-10.84, 7.665, -3.252], [-2.168, 1.533, -3.252], [-8.672, 6.132, -3.252], [-4.336, 6.132, -3.252], [0.0, 0.0, -3.252], [0.0, 6.132, -3.252], [-8.672, 4.599, -1.084], [-4.336, 4.599, -1.084], [-8.672, 10.731, -1.084], [0.0, 4.599, -1.084], [-6.504, 9.198, -1.084], [-6.504, 3.066, -1.084], [-10.84, 9.198, -1.084], [-2.168, 3.066, -1.084], [-6.504, 7.665, 1.084], [-2.168, 7.665, 1.084], [-10.84, 7.665, 1.084], [-2.168, 1.533, 1.084], [-8.672, 6.132, 1.084], [-4.336, 6.132, 1.084], [-13.008, 6.132, 1.084], [0.0, 6.132, 1.084], [-8.672, 4.599, 3.252], [-4.336, 4.599, 3.252], [-8.672, 10.731, 3.252], [0.0, 4.599, 3.252], [-6.504, 9.198, 3.252], [-6.504, 3.066, 3.252], [2.168, 3.066, 3.252], [-2.168, 3.066, 3.252], [-6.504, 7.665, 5.42], [-2.168, 7.665, 5.42], [-10.84, 7.665, 5.42], [-2.168, 1.533, 5.42], [-8.672, 6.132, 5.42], [-4.336, 6.132, 5.42], [-13.008, 6.132, 5.42], [0.0, 6.132, 5.42], [0.032, 4.584, 7.509], [-6.549, 9.234, 7.553], [-10.791, 9.22, 7.573], [-8.686, 4.552, 7.575], [-2.169, 3.112, 7.585], [-2.199, 9.136, 7.616], [-8.675, 10.817, 7.674], [-4.383, 4.579, 7.668], [0.185, 6.178, 9.59], [-6.552, 7.615, 9.644], [-2.163, 7.489, 9.726], [-8.743, 6.056, 9.741], [-10.762, 7.773, 9.792], [-2.108, 1.675, 9.823], [-12.916, 6.262, 9.888], [-4.425, 6.05, 9.943], [0.664, 4.421, 11.513], [-2.197, 8.967, 11.917], [-7.221, 8.624, 11.982], [-3.04, 2.865, 12.063], [-8.57, 4.624, 12.06], [-8.338, 11.045, 12.204], [-5.474, 5.476, 12.675], [-1.757, 4.838, 12.743], [-10.084, 8.281, 12.779], [0.268, 6.597, 13.014], [2.428, 4.644, 13.868], [-7.742, 6.75, 13.85], [-4.862, 2.762, 13.882], [-2.894, 8.552, 14.588], [-1.023, 0.738, 14.635], [-6.776, 8.901, 14.632], [0.137, 4.477, 14.786], [-10.029, 6.529, 14.779], [-3.86, 4.771, 14.814], [-4.722, 10.366, 14.987], [-7.852, 11.269, 15.01], [-1.8, 6.285, 15.025], [-4.973, 7.108, 15.064], [-2.005, 3.072, 15.088], [1.099, 2.184, 15.11], [-6.337, 4.589, 15.484], [-9.068, 8.764, 15.533], [1.03, 6.715, 15.557], [-7.685, 6.666, 16.671], [2.429, 4.625, 16.697], [-4.779, 2.609, 16.728], [-3.298, 8.337, 17.024], [-6.363, 9.252, 17.032], [-0.586, 1.052, 17.055], [-0.432, 4.257, 17.102], [-10.566, 6.273, 17.09], [-3.459, 5.186, 17.119], [1.473, 2.498, 17.451], [-8.644, 4.536, 17.398], [-1.418, 6.615, 17.424], [-8.256, 10.953, 17.423], [-5.362, 6.9, 17.421], [-2.452, 2.791, 17.445], [-9.098, 8.677, 18.191], [-6.219, 4.609, 18.166], [1.012, 6.652, 18.201], [-6.928, 10.483, 19.422], [-4.045, 6.428, 19.432], [-1.139, 2.311, 19.435], [1.273, 4.002, 19.425], [-8.843, 6.043, 19.402], [-1.618, 8.111, 19.418], [-11.534, 7.231, 19.444], [-4.296, 9.284, 19.41], [-1.406, 5.214, 19.442], [3.411, 5.516, 19.421], [-6.71, 7.573, 19.406], [-3.811, 3.493, 19.419], [-9.122, 8.711, 20.734], [-6.232, 4.634, 20.716], [0.997, 6.677, 20.743], [-8.231, 11.029, 21.393], [-5.349, 6.946, 21.395], [-2.446, 2.863, 21.392], [1.412, 2.515, 21.405], [-8.708, 4.559, 21.387], [-1.483, 6.615, 21.399], [-10.518, 6.336, 21.807], [-3.298, 8.39, 21.802], [-0.399, 4.295, 21.812], [-6.415, 9.245, 21.804], [-3.521, 5.165, 21.804], [-0.63, 1.064, 21.814], [2.457, 4.608, 22.155], [-7.666, 6.653, 22.142], [-4.768, 2.571, 22.144], [-9.112, 8.698, 23.465], [-6.218, 4.619, 23.452], [1.009, 6.653, 23.469], [-7.858, 11.292, 23.81], [-4.97, 7.215, 23.803], [-2.076, 3.108, 23.804], [-4.743, 10.436, 23.805], [-1.847, 6.347, 23.808], [1.043, 2.249, 23.816], [-10.152, 6.608, 24.223], [-2.924, 8.664, 24.209], [-0.034, 4.558, 24.226], [-6.797, 8.995, 24.214], [-3.897, 4.907, 24.211], [-1.007, 0.805, 24.224], [-7.682, 6.683, 24.887], [-4.787, 2.592, 24.878], [2.441, 4.626, 24.893], [-5.491, 8.475, 26.173], [-2.577, 4.36, 26.162], [-12.712, 6.409, 26.197], [-10.296, 8.098, 26.208], [-7.406, 4.024, 26.19], [-0.167, 6.053, 26.197], [-10.085, 5.21, 26.198], [-2.856, 7.266, 26.174], [0.039, 3.149, 26.201], [-8.158, 9.63, 26.201], [-5.265, 5.54, 26.174], [-2.366, 1.439, 26.198], [-7.674, 6.674, 27.434], [-4.764, 2.576, 27.415], [2.461, 4.605, 27.456], [-6.8, 8.963, 28.176], [-3.886, 4.863, 28.136], [-1.022, 0.763, 28.194], [-10.11, 6.604, 28.213], [-2.858, 8.673, 28.18], [0.025, 4.554, 28.188]]}, "structure_relaxed_in_r2scan": {"lattice_angstrom": [[4.336, 6.132, 0.0], [-13.008, 6.132, 0.0], [-3.637, -1.126, 45.443]], "species": ["Mo", "Mo", "Mo", "Mo", "Mo", "Mo", "Mo", "Mo", "Mo", "Mo", "Mo", "Mo", "Mo", "Mo", "Mo", "Mo", "Mo", "Mo", "P", "P", "P", "P", "P", "P", "Mo", "Mo", "Mo", "Ga", "Ga", "Sb", "Sb", "Sb", "Sb", "Ga", "Ga", "Sb", "Sb", "Ga", "Sb", "Ga", "Ga", "Sb", "Ga", "Sb", "Sb", "Sb", "Ga", "Ga", "Ga", "Sb", "Sb", "Ga", "Sb", "Sb", "Sb", "Sb", "Ga", "Ga", "Ga", "Ga", "Sb", "Sb", "Sb", "Sb", "Ga", "Ga", "Ga", "Ga", "Sb", "Sb", "Sb", "Sb", "Ga", "Ga", "Ga", "Ga", "Sb", "Sb", "Sb", "Sb", "Ga", "Ga", "Ga", "Ga", "Sb", "Sb", "Sb", "Sb", "Ga", "Ga", "Ga", "Ga", "Sb", "Sb", "Sb", "Sb", "Ga", "Ga", "Ga", "Ga", "Sb", "Ga", "Ga", "Sb", "Ga", "Ga", "Sb", "Sb", "Ga", "Sb", "Sb", "Ga", "Sb", "Sb", "Ga", "Ga", "Sb", "Ga", "Ga", "Ga", "Sb", "Sb", "Sb", "Ga", "Sb", "Ga", "Mo", "Mo", "Mo", "P", "P", "P", "P", "P", "P", "Mo", "Mo", "Mo", "Mo", "Mo", "Mo", "Mo", "Mo", "Mo", "Mo", "Mo", "Mo", "Mo", "Mo", "Mo", "Mo", "Mo", "Mo", "P", "P", "P", "P", "P", "P", "Mo", "Mo", "Mo", "Mo", "Mo", "Mo", "Mo", "Mo", "Mo", "Mo", "Mo", "Mo", "Mo", "Mo", "Mo", "Mo", "Mo", "Mo", "P", "P", "P", "P", "P", "P", "Mo", "Mo", "Mo", "Mo", "Mo", "Mo", "Mo", "Mo", "Mo", "Mo", "Mo", "Mo", "Mo", "Mo", "Mo", "Mo", "Mo", "Mo", "P", "P", "P", "P", "P", "P", "Mo", "Mo", "Mo", "Mo", "Mo", "Mo", "Mo", "Mo", "Mo", "Mo", "Mo", "Mo", "Mo", "Mo", "Mo", "Mo", "Mo", "Mo", "P", "P", "P", "P", "P", "P"], "cartesian_positions_angstrom": [[-1.318, 8.307, -16.937], [-2.546, 1.302, -16.928], [-5.425, 5.434, -16.87], [-8.33, 9.47, -16.842], [-8.532, 6.269, -16.843], [1.569, 4.202, -16.848], [-2.589, 5.75, -16.622], [-5.488, 9.845, -16.561], [0.293, 1.652, -16.574], [-11.183, 5.699, -15.307], [-3.975, 7.732, -15.327], [-1.08, 3.67, -15.332], [-3.93, 3.385, -14.971], [-7.039, 4.185, -14.899], [3.298, 5.413, -14.928], [0.197, 6.222, -14.865], [-10.018, 8.318, -14.788], [-6.888, 7.41, -14.802], [-1.573, 8.059, -14.577], [-2.168, 1.548, -14.575], [-7.926, 9.711, -14.486], [-8.882, 5.933, -14.428], [-5.015, 5.637, -14.458], [1.197, 3.93, -14.437], [-5.497, 9.846, -13.761], [-2.597, 5.93, -13.784], [0.179, 1.584, -13.783], [-2.006, 3.647, -12.782], [-7.811, 11.497, -12.631], [-3.282, 8.654, -12.501], [-10.629, 7.852, -12.074], [-0.262, 6.491, -12.014], [-6.343, 7.757, -12.002], [-9.575, 5.409, -11.818], [-4.28, 5.963, -11.825], [-1.621, 1.322, -11.514], [-8.63, 10.84, -9.96], [-2.291, 9.169, -9.882], [0.039, 4.639, -9.811], [-10.768, 9.285, -9.842], [-6.625, 9.137, -9.685], [-4.391, 4.486, -9.67], [-2.122, 3.109, -9.616], [-8.769, 4.557, -9.505], [-10.87, 7.744, -7.64], [-2.195, 7.642, -7.662], [-8.641, 12.238, -7.653], [0.006, 6.136, -7.612], [-4.368, 6.113, -7.573], [-6.535, 7.624, -7.543], [-2.141, 1.51, -7.525], [-8.739, 6.209, -7.478], [-8.672, 4.599, -5.42], [-4.336, 4.599, -5.42], [-8.672, 10.731, -5.42], [0.0, 4.599, -5.42], [-6.504, 9.198, -5.42], [-6.504, 3.066, -5.42], [-10.84, 9.198, -5.42], [-2.168, 3.066, -5.42], [-6.504, 7.665, -3.252], [-2.168, 7.665, -3.252], [-10.84, 7.665, -3.252], [-2.168, 1.533, -3.252], [-8.672, 6.132, -3.252], [-4.336, 6.132, -3.252], [0.0, 0.0, -3.252], [0.0, 6.132, -3.252], [-8.672, 4.599, -1.084], [-4.336, 4.599, -1.084], [-8.672, 10.731, -1.084], [0.0, 4.599, -1.084], [-6.504, 9.198, -1.084], [-6.504, 3.066, -1.084], [-10.84, 9.198, -1.084], [-2.168, 3.066, -1.084], [-6.504, 7.665, 1.084], [-2.168, 7.665, 1.084], [-10.84, 7.665, 1.084], [-2.168, 1.533, 1.084], [-8.672, 6.132, 1.084], [-4.336, 6.132, 1.084], [-13.008, 6.132, 1.084], [0.0, 6.132, 1.084], [-8.672, 4.599, 3.252], [-4.336, 4.599, 3.252], [-8.672, 10.731, 3.252], [0.0, 4.599, 3.252], [-6.504, 9.198, 3.252], [-6.504, 3.066, 3.252], [2.168, 3.066, 3.252], [-2.168, 3.066, 3.252], [-6.504, 7.665, 5.42], [-2.168, 7.665, 5.42], [-10.84, 7.665, 5.42], [-2.168, 1.533, 5.42], [-8.672, 6.132, 5.42], [-4.336, 6.132, 5.42], [-13.008, 6.132, 5.42], [0.0, 6.132, 5.42], [0.039, 4.593, 7.508], [-6.567, 9.254, 7.521], [-10.791, 9.214, 7.582], [-8.696, 4.552, 7.573], [-2.162, 3.125, 7.573], [-2.2, 9.144, 7.61], [-8.69, 10.832, 7.669], [-4.381, 4.587, 7.678], [0.167, 6.229, 9.552], [-6.6, 7.601, 9.575], [-2.183, 7.504, 9.72], [-8.796, 6.035, 9.752], [-10.814, 7.76, 9.814], [-2.129, 1.729, 9.822], [-12.982, 6.257, 9.898], [-4.458, 6.082, 9.943], [0.829, 4.539, 11.482], [-2.153, 8.975, 11.898], [-7.216, 8.538, 11.931], [-2.995, 2.851, 12.12], [-8.552, 4.617, 12.081], [-8.299, 10.982, 12.174], [-5.448, 5.522, 12.621], [-1.536, 4.732, 12.762], [-10.04, 8.295, 12.77], [0.235, 6.67, 12.976], [2.475, 4.672, 13.869], [-7.712, 6.744, 13.843], [-4.869, 2.799, 13.888], [-2.888, 8.555, 14.577], [-0.95, 0.807, 14.523], [-6.708, 8.891, 14.572], [0.192, 4.507, 14.793], [-10.029, 6.521, 14.744], [-3.804, 4.821, 14.735], [-4.738, 10.358, 14.934], [-7.813, 11.258, 14.96], [-1.772, 6.263, 14.99], [-4.891, 7.114, 15.023], [-1.954, 3.087, 15.024], [1.143, 2.192, 15.072], [-6.26, 4.561, 15.454], [-8.983, 8.758, 15.489], [1.125, 6.728, 15.522], [-7.679, 6.696, 16.685], [2.395, 4.586, 16.712], [-4.804, 2.576, 16.726], [-3.264, 8.35, 17.004], [-6.351, 9.22, 16.998], [-0.596, 0.99, 16.986], [-0.416, 4.234, 17.079], [-10.526, 6.277, 17.042], [-3.47, 5.141, 17.061], [1.409, 2.438, 17.443], [-8.655, 4.529, 17.368], [-1.462, 6.568, 17.413], [-8.234, 10.942, 17.367], [-5.309, 6.915, 17.371], [-2.442, 2.764, 17.372], [-9.132, 8.702, 18.175], [-6.233, 4.635, 18.147], [0.982, 6.645, 18.177], [-6.936, 10.494, 19.394], [-4.046, 6.45, 19.407], [-1.146, 2.31, 19.378], [1.266, 4.001, 19.414], [-8.839, 6.056, 19.394], [-1.622, 8.113, 19.411], [-11.57, 7.217, 19.44], [-4.325, 9.297, 19.396], [-1.453, 5.203, 19.442], [3.407, 5.485, 19.38], [-6.709, 7.558, 19.384], [-3.814, 3.465, 19.383], [-9.115, 8.7, 20.698], [-6.218, 4.626, 20.673], [1.017, 6.672, 20.697], [-8.217, 11.018, 21.382], [-5.33, 6.931, 21.385], [-2.42, 2.853, 21.362], [1.425, 2.494, 21.395], [-8.696, 4.543, 21.381], [-1.459, 6.605, 21.388], [-10.51, 6.322, 21.809], [-3.286, 8.37, 21.792], [-0.388, 4.269, 21.797], [-6.398, 9.228, 21.787], [-3.503, 5.144, 21.793], [-0.619, 1.044, 21.798], [2.465, 4.604, 22.137], [-7.656, 6.644, 22.128], [-4.76, 2.586, 22.125], [-9.103, 8.696, 23.47], [-6.208, 4.624, 23.447], [1.008, 6.645, 23.46], [-7.842, 11.274, 23.801], [-4.95, 7.198, 23.784], [-2.057, 3.086, 23.78], [-4.735, 10.419, 23.788], [-1.84, 6.318, 23.78], [1.054, 2.229, 23.792], [-10.147, 6.591, 24.209], [-2.903, 8.646, 24.19], [-0.038, 4.537, 24.216], [-6.77, 8.982, 24.2], [-3.873, 4.882, 24.198], [-0.99, 0.791, 24.201], [-7.664, 6.673, 24.898], [-4.768, 2.566, 24.895], [2.43, 4.615, 24.906], [-5.494, 8.493, 26.188], [-2.581, 4.374, 26.177], [-12.726, 6.414, 26.196], [-10.286, 8.107, 26.191], [-7.403, 4.028, 26.167], [-0.18, 6.069, 26.182], [-10.111, 5.209, 26.18], [-2.912, 7.25, 26.148], [-0.0, 3.131, 26.179], [-8.154, 9.603, 26.199], [-5.262, 5.504, 26.166], [-2.367, 1.415, 26.188], [-7.694, 6.687, 27.43], [-4.782, 2.579, 27.406], [2.431, 4.632, 27.436], [-6.768, 8.977, 28.206], [-3.875, 4.849, 28.178], [-0.991, 0.768, 28.222], [-10.138, 6.583, 28.206], [-2.911, 8.621, 28.157], [-0.029, 4.513, 28.167]]}}, {"contact_face": "(101)", "contact_strains_percent": [3.8, -4.2], "area_angstrom2": 106.4, "formula": "Ga52Mo84P30Sb52", "electron_barrier_eV": 0.35, "hole_barrier_eV": 0.18, "interface_energy_J_per_m2": 1.2, "rough_electron_barriers_at_the_semiconductors_upper_and_lower_faces_from_the_field_in_its_middle_eV": [0.43, 0.28], "k_mesh": [4, 2, 1], "largest_force_eV_per_angstrom": 0.092, "relaxation_settled": true, "thickest_mixed_layer_angstrom": 1.4, "contact_atoms": 114, "contact_atoms_over_3.6_angstrom_from_the_semiconductors": 76, "structure_from_the_learned_potential": {"lattice_angstrom": [[4.336, 6.132, 0.0], [-13.008, 6.132, 0.0], [0.153, -1.116, 43.575]], "species": ["P", "P", "P", "P", "Mo", "Mo", "Mo", "Mo", "Mo", "Mo", "P", "P", "Mo", "Mo", "Mo", "Mo", "Mo", "Mo", "Mo", "Mo", "Mo", "Mo", "Mo", "Mo", "P", "P", "Ga", "Ga", "Sb", "P", "Ga", "Sb", "Sb", "Sb", "Ga", "Sb", "Ga", "Ga", "Sb", "Sb", "Ga", "Ga", "Sb", "Sb", "Sb", "Ga", "Ga", "Ga", "Sb", "Sb", "Ga", "Sb", "Sb", "Sb", "Sb", "Ga", "Ga", "Ga", "Ga", "Sb", "Sb", "Sb", "Sb", "Ga", "Ga", "Ga", "Ga", "Sb", "Sb", "Sb", "Sb", "Ga", "Ga", "Ga", "Ga", "Sb", "Sb", "Sb", "Sb", "Ga", "Ga", "Ga", "Ga", "Sb", "Sb", "Sb", "Sb", "Ga", "Ga", "Ga", "Ga", "Sb", "Sb", "Sb", "Sb", "Ga", "Ga", "Ga", "Ga", "Ga", "Sb", "Ga", "Sb", "Sb", "Ga", "Sb", "Ga", "Sb", "Ga", "Sb", "Ga", "Ga", "Sb", "Sb", "Ga", "Ga", "Sb", "Ga", "Ga", "Sb", "Ga", "Sb", "Sb", "P", "Sb", "Sb", "Ga", "Ga", "Sb", "Ga", "Sb", "Ga", "P", "P", "Mo", "Mo", "Mo", "Mo", "Mo", "Mo", "Mo", "Mo", "Mo", "Mo", "Mo", "Mo", "P", "P", "Mo", "Mo", "Mo", "Mo", "Mo", "Mo", "P", "P", "P", "P", "Mo", "Mo", "Mo", "Mo", "Mo", "Mo", "P", "P", "Mo", "Mo", "Mo", "Mo", "Mo", "Mo", "Mo", "Mo", "Mo", "Mo", "Mo", "Mo", "P", "P", "Mo", "Mo", "Mo", "Mo", "Mo", "Mo", "P", "P", "P", "P", "Mo", "Mo", "Mo", "Mo", "Mo", "Mo", "P", "P", "Mo", "Mo", "Mo", "Mo", "Mo", "Mo", "Mo", "Mo", "Mo", "Mo", "Mo", "Mo", "P", "P", "Mo", "Mo", "Mo", "Mo", "Mo", "Mo"], "cartesian_positions_angstrom": [[-8.391, 4.269, -16.308], [-1.892, 1.198, -16.279], [-9.621, 9.646, -16.314], [-3.094, 6.564, -16.318], [-6.459, 10.602, -16.12], [0.035, 7.475, -16.104], [-2.315, 8.831, -15.718], [-8.8, 11.942, -15.69], [-4.114, 4.349, -15.68], [-10.657, 7.47, -15.621], [0.003, 4.838, -15.212], [-6.551, 7.651, -14.969], [-8.626, 6.211, -14.776], [-2.047, 3.148, -14.744], [1.981, 3.675, -14.301], [-8.248, 9.226, -14.231], [-4.394, 6.847, -14.267], [1.599, 6.414, -14.139], [-5.009, 9.484, -14.13], [-1.76, 6.118, -14.176], [-6.458, 4.898, -13.869], [-4.664, 2.365, -13.648], [0.177, 1.661, -13.639], [-11.164, 5.466, -13.597], [3.702, 5.266, -13.382], [-2.773, 8.625, -13.323], [-3.711, 4.652, -13.04], [-0.214, 4.252, -12.804], [-10.118, 7.886, -12.438], [-6.664, 9.497, -12.347], [-8.633, 5.258, -12.285], [-2.285, 1.997, -12.075], [-5.581, 6.486, -11.759], [-1.34, 7.067, -11.51], [-12.678, 6.507, -11.416], [0.046, 4.679, -9.963], [-6.518, 9.36, -9.919], [-10.793, 9.176, -9.925], [-4.394, 4.605, -9.782], [-8.569, 4.524, -9.731], [-2.117, 9.025, -9.693], [-2.139, 3.2, -9.682], [-8.703, 10.832, -9.561], [-6.51, 7.734, -7.711], [-10.807, 7.708, -7.648], [0.007, 6.081, -7.625], [-8.636, 6.156, -7.594], [-4.392, 6.127, -7.592], [-2.196, 1.554, -7.594], [-2.177, 7.583, -7.51], [0.009, 0.106, -7.463], [-8.672, 4.599, -5.42], [-4.336, 4.599, -5.42], [-8.672, 10.731, -5.42], [0.0, 4.599, -5.42], [-6.504, 9.198, -5.42], [-6.504, 3.066, -5.42], [-10.84, 9.198, -5.42], [-2.168, 3.066, -5.42], [-6.504, 7.665, -3.252], [-2.168, 7.665, -3.252], [-10.84, 7.665, -3.252], [-2.168, 1.533, -3.252], [-8.672, 6.132, -3.252], [-4.336, 6.132, -3.252], [0.0, 0.0, -3.252], [0.0, 6.132, -3.252], [-8.672, 4.599, -1.084], [-4.336, 4.599, -1.084], [-8.672, 10.731, -1.084], [0.0, 4.599, -1.084], [-6.504, 9.198, -1.084], [-6.504, 3.066, -1.084], [-10.84, 9.198, -1.084], [-2.168, 3.066, -1.084], [-6.504, 7.665, 1.084], [-2.168, 7.665, 1.084], [-10.84, 7.665, 1.084], [-2.168, 1.533, 1.084], [-8.672, 6.132, 1.084], [-4.336, 6.132, 1.084], [-13.008, 6.132, 1.084], [0.0, 6.132, 1.084], [-8.672, 4.599, 3.252], [-4.336, 4.599, 3.252], [-8.672, 10.731, 3.252], [0.0, 4.599, 3.252], [-6.504, 9.198, 3.252], [-6.504, 3.066, 3.252], [2.168, 3.066, 3.252], [-2.168, 3.066, 3.252], [-6.504, 7.665, 5.42], [-2.168, 7.665, 5.42], [-10.84, 7.665, 5.42], [-2.168, 1.533, 5.42], [-8.672, 6.132, 5.42], [-4.336, 6.132, 5.42], [-13.008, 6.132, 5.42], [0.0, 6.132, 5.42], [-2.181, 3.098, 7.552], [0.024, 4.561, 7.563], [-6.532, 3.105, 7.56], [-8.656, 10.734, 7.602], [-4.356, 4.625, 7.604], [-6.51, 9.182, 7.606], [-8.7, 4.624, 7.623], [-10.799, 9.158, 7.627], [-2.158, 1.481, 9.633], [-0.012, 6.163, 9.66], [-2.162, 7.649, 9.679], [-4.363, 6.194, 9.766], [-8.656, 12.229, 9.809], [-6.557, 7.682, 9.818], [-10.824, 7.662, 9.843], [-8.672, 6.07, 9.884], [-2.132, 3.052, 11.703], [-0.058, 4.702, 11.854], [2.219, 3.319, 11.844], [-2.043, 9.129, 11.832], [-4.282, 4.611, 11.898], [-6.722, 9.317, 11.918], [-8.64, 4.433, 12.023], [-8.712, 11.062, 12.18], [-1.494, 8.154, 13.995], [-7.497, 7.927, 14.141], [-1.394, 2.229, 14.176], [-7.564, 5.3, 14.354], [-1.011, 4.943, 14.377], [-10.989, 8.299, 14.339], [-4.464, 5.168, 14.537], [-4.346, 8.198, 14.865], [2.322, 5.119, 15.315], [-6.645, 10.999, 15.628], [-0.041, 7.956, 15.603], [-2.268, 6.731, 15.834], [-8.71, 9.745, 15.82], [0.239, 0.48, 15.958], [-6.231, 3.547, 15.894], [-2.962, 3.878, 16.297], [-9.646, 6.875, 16.288], [-2.222, 1.294, 16.594], [-8.675, 4.409, 16.61], [0.157, 5.559, 16.638], [-6.35, 8.635, 16.659], [1.64, 3.01, 17.039], [-4.818, 6.13, 17.068], [-7.337, 6.461, 17.312], [-0.802, 3.382, 17.333], [-3.517, 8.22, 17.891], [2.965, 5.075, 17.986], [-0.643, 8.148, 17.962], [-7.158, 11.142, 18.013], [-8.7, 8.604, 18.189], [-2.107, 5.612, 18.356], [-10.726, 7.262, 18.478], [-4.156, 4.263, 18.5], [-5.323, 9.691, 18.674], [1.114, 6.556, 18.657], [-0.073, 1.41, 18.581], [-6.533, 4.571, 18.665], [-8.885, 5.845, 19.262], [-2.39, 2.712, 19.211], [0.227, 4.358, 19.376], [-6.262, 7.509, 19.332], [-8.656, 10.442, 19.879], [-2.17, 7.57, 19.849], [-10.821, 9.136, 20.143], [-4.289, 6.18, 20.135], [2.651, 6.041, 20.484], [-3.842, 9.194, 20.499], [-5.071, 3.416, 20.714], [-11.686, 6.393, 20.697], [0.018, 6.901, 20.783], [-6.378, 10.042, 20.879], [-1.96, 4.888, 21.024], [-8.295, 8.107, 20.994], [-0.404, 2.385, 21.339], [-6.914, 5.521, 21.351], [-2.87, 2.678, 21.652], [-9.376, 5.94, 21.684], [0.872, 4.492, 22.172], [-5.594, 7.614, 22.197], [-9.171, 10.588, 22.322], [-2.648, 7.561, 22.295], [-10.656, 8.065, 22.619], [-4.153, 5.092, 22.702], [0.267, 0.611, 22.898], [-6.216, 3.718, 22.891], [-0.903, 6.004, 22.919], [-7.359, 9.107, 22.982], [2.204, 6.975, 23.068], [-4.274, 10.134, 23.072], [-10.942, 5.239, 23.574], [-4.454, 2.16, 23.545], [-1.858, 3.782, 23.682], [-8.325, 6.902, 23.734], [2.264, 3.91, 24.142], [-4.229, 7.045, 24.182], [0.142, 2.524, 24.471], [-6.336, 5.621, 24.49], [0.54, 5.527, 24.79], [-5.935, 8.618, 24.848], [-2.771, 8.98, 25.069], [3.735, 5.904, 25.077], [-2.063, 6.322, 25.107], [-8.531, 9.416, 25.146], [-4.068, 4.294, 25.359], [-10.577, 7.401, 25.373], [-2.435, 1.806, 25.686], [-8.924, 4.932, 25.716], [-0.57, 8.153, 25.965], [-7.063, 11.283, 25.991], [-1.249, 3.959, 26.448], [-7.705, 7.05, 26.575], [1.801, 3.936, 26.559], [-4.734, 6.998, 26.64], [0.247, 1.525, 27.205], [-6.223, 4.58, 27.122]]}, "structure_relaxed_in_r2scan": {"lattice_angstrom": [[4.336, 6.132, 0.0], [-13.008, 6.132, 0.0], [0.245, -1.195, 43.516]], "species": ["P", "P", "P", "P", "Mo", "Mo", "Mo", "Mo", "Mo", "Mo", "P", "P", "Mo", "Mo", "Mo", "Mo", "Mo", "Mo", "Mo", "Mo", "Mo", "Mo", "Mo", "Mo", "P", "P", "Ga", "Ga", "Sb", "P", "Ga", "Sb", "Sb", "Sb", "Ga", "Sb", "Ga", "Ga", "Sb", "Sb", "Ga", "Ga", "Sb", "Sb", "Sb", "Ga", "Ga", "Ga", "Sb", "Sb", "Ga", "Sb", "Sb", "Sb", "Sb", "Ga", "Ga", "Ga", "Ga", "Sb", "Sb", "Sb", "Sb", "Ga", "Ga", "Ga", "Ga", "Sb", "Sb", "Sb", "Sb", "Ga", "Ga", "Ga", "Ga", "Sb", "Sb", "Sb", "Sb", "Ga", "Ga", "Ga", "Ga", "Sb", "Sb", "Sb", "Sb", "Ga", "Ga", "Ga", "Ga", "Sb", "Sb", "Sb", "Sb", "Ga", "Ga", "Ga", "Ga", "Ga", "Sb", "Ga", "Sb", "Sb", "Ga", "Sb", "Ga", "Sb", "Ga", "Sb", "Ga", "Ga", "Sb", "Sb", "Ga", "Ga", "Sb", "Ga", "Ga", "Sb", "Ga", "Sb", "Sb", "P", "Sb", "Sb", "Ga", "Ga", "Sb", "Ga", "Sb", "Ga", "P", "P", "Mo", "Mo", "Mo", "Mo", "Mo", "Mo", "Mo", "Mo", "Mo", "Mo", "Mo", "Mo", "P", "P", "Mo", "Mo", "Mo", "Mo", "Mo", "Mo", "P", "P", "P", "P", "Mo", "Mo", "Mo", "Mo", "Mo", "Mo", "P", "P", "Mo", "Mo", "Mo", "Mo", "Mo", "Mo", "Mo", "Mo", "Mo", "Mo", "Mo", "Mo", "P", "P", "Mo", "Mo", "Mo", "Mo", "Mo", "Mo", "P", "P", "P", "P", "Mo", "Mo", "Mo", "Mo", "Mo", "Mo", "P", "P", "Mo", "Mo", "Mo", "Mo", "Mo", "Mo", "Mo", "Mo", "Mo", "Mo", "Mo", "Mo", "P", "P", "Mo", "Mo", "Mo", "Mo", "Mo", "Mo"], "cartesian_positions_angstrom": [[-8.471, 4.285, -16.304], [-1.978, 1.22, -16.263], [-9.629, 9.715, -16.244], [-3.139, 6.586, -16.2], [-6.522, 10.651, -16.087], [-0.029, 7.496, -16.1], [-2.354, 8.887, -15.657], [-8.828, 12.024, -15.667], [-4.112, 4.363, -15.6], [-10.638, 7.499, -15.577], [-0.011, 4.898, -15.11], [-6.565, 7.709, -14.884], [-8.619, 6.216, -14.802], [-2.049, 3.162, -14.662], [1.846, 3.612, -14.248], [-8.295, 9.231, -14.206], [-4.453, 6.85, -14.175], [1.623, 6.429, -14.118], [-5.025, 9.577, -14.084], [-1.769, 6.154, -14.095], [-6.248, 4.828, -13.798], [-4.665, 2.413, -13.637], [0.245, 1.732, -13.592], [-11.26, 5.521, -13.602], [3.603, 5.221, -13.394], [-2.834, 8.635, -13.253], [-3.637, 4.678, -12.862], [-0.232, 4.401, -12.657], [-10.087, 7.858, -12.416], [-6.691, 9.576, -12.323], [-8.442, 5.296, -12.27], [-2.248, 1.961, -12.034], [-5.682, 6.524, -11.698], [-1.403, 7.211, -11.458], [-12.783, 6.424, -11.411], [0.05, 4.588, -9.918], [-6.556, 9.356, -9.898], [-10.806, 9.068, -9.939], [-4.372, 4.608, -9.791], [-8.635, 4.583, -9.743], [-2.184, 9.121, -9.658], [-2.152, 3.164, -9.626], [-8.77, 10.784, -9.538], [-6.505, 7.729, -7.691], [-10.807, 7.684, -7.627], [0.005, 6.088, -7.625], [-8.633, 6.16, -7.579], [-4.386, 6.121, -7.597], [-2.192, 1.528, -7.56], [-2.178, 7.599, -7.523], [0.009, 0.087, -7.464], [-8.672, 4.599, -5.42], [-4.336, 4.599, -5.42], [-8.672, 10.731, -5.42], [0.0, 4.599, -5.42], [-6.504, 9.198, -5.42], [-6.504, 3.066, -5.42], [-10.84, 9.198, -5.42], [-2.168, 3.066, -5.42], [-6.504, 7.665, -3.252], [-2.168, 7.665, -3.252], [-10.84, 7.665, -3.252], [-2.168, 1.533, -3.252], [-8.672, 6.132, -3.252], [-4.336, 6.132, -3.252], [0.0, 0.0, -3.252], [0.0, 6.132, -3.252], [-8.672, 4.599, -1.084], [-4.336, 4.599, -1.084], [-8.672, 10.731, -1.084], [0.0, 4.599, -1.084], [-6.504, 9.198, -1.084], [-6.504, 3.066, -1.084], [-10.84, 9.198, -1.084], [-2.168, 3.066, -1.084], [-6.504, 7.665, 1.084], [-2.168, 7.665, 1.084], [-10.84, 7.665, 1.084], [-2.168, 1.533, 1.084], [-8.672, 6.132, 1.084], [-4.336, 6.132, 1.084], [-13.008, 6.132, 1.084], [0.0, 6.132, 1.084], [-8.672, 4.599, 3.252], [-4.336, 4.599, 3.252], [-8.672, 10.731, 3.252], [0.0, 4.599, 3.252], [-6.504, 9.198, 3.252], [-6.504, 3.066, 3.252], [2.168, 3.066, 3.252], [-2.168, 3.066, 3.252], [-6.504, 7.665, 5.42], [-2.168, 7.665, 5.42], [-10.84, 7.665, 5.42], [-2.168, 1.533, 5.42], [-8.672, 6.132, 5.42], [-4.336, 6.132, 5.42], [-13.008, 6.132, 5.42], [0.0, 6.132, 5.42], [-2.193, 3.103, 7.545], [0.02, 4.556, 7.552], [-6.536, 3.118, 7.546], [-8.669, 10.736, 7.594], [-4.359, 4.637, 7.607], [-6.522, 9.186, 7.608], [-8.707, 4.629, 7.622], [-10.809, 9.157, 7.624], [-2.168, 1.483, 9.612], [-0.019, 6.165, 9.628], [-2.165, 7.653, 9.643], [-4.37, 6.206, 9.766], [-8.682, 12.215, 9.801], [-6.566, 7.692, 9.824], [-10.856, 7.656, 9.831], [-8.687, 6.087, 9.868], [-2.165, 3.052, 11.684], [-0.086, 4.709, 11.82], [2.178, 3.3, 11.836], [-2.022, 9.168, 11.762], [-4.281, 4.658, 11.917], [-6.749, 9.331, 11.939], [-8.642, 4.43, 12.002], [-8.756, 11.058, 12.164], [-1.425, 8.141, 13.933], [-7.561, 7.939, 14.236], [-1.349, 2.24, 14.149], [-7.61, 5.298, 14.311], [-0.925, 4.947, 14.362], [-11.106, 8.36, 14.371], [-4.574, 5.171, 14.535], [-4.361, 8.181, 14.855], [2.193, 5.096, 15.345], [-6.618, 11.027, 15.656], [-0.026, 8.015, 15.572], [-2.222, 6.769, 15.819], [-8.69, 9.836, 15.884], [0.147, 0.425, 16.074], [-6.328, 3.513, 15.876], [-2.928, 4.028, 16.29], [-9.698, 6.906, 16.17], [-2.252, 1.342, 16.546], [-8.627, 4.448, 16.621], [0.044, 5.544, 16.714], [-6.3, 8.646, 16.698], [1.65, 3.002, 17.075], [-4.866, 6.145, 17.071], [-7.418, 6.536, 17.279], [-0.834, 3.34, 17.284], [-3.511, 8.2, 17.9], [2.943, 5.069, 17.997], [-0.646, 8.158, 17.981], [-7.141, 11.155, 18.034], [-8.69, 8.603, 18.195], [-2.152, 5.591, 18.343], [-10.684, 7.264, 18.512], [-4.176, 4.26, 18.487], [-5.31, 9.697, 18.703], [1.117, 6.582, 18.66], [-0.062, 1.404, 18.565], [-6.555, 4.579, 18.568], [-8.853, 5.842, 19.287], [-2.38, 2.722, 19.223], [0.221, 4.356, 19.345], [-6.238, 7.51, 19.337], [-8.624, 10.438, 19.882], [-2.133, 7.504, 19.871], [-10.809, 9.178, 20.129], [-4.291, 6.163, 20.128], [2.691, 6.077, 20.471], [-3.775, 9.199, 20.483], [-5.102, 3.379, 20.666], [-11.656, 6.398, 20.708], [0.088, 6.909, 20.844], [-6.376, 10.017, 20.896], [-1.89, 4.951, 21.018], [-8.314, 8.067, 21.021], [-0.415, 2.403, 21.331], [-6.89, 5.497, 21.352], [-2.89, 2.767, 21.653], [-9.373, 5.905, 21.681], [0.93, 4.505, 22.2], [-5.55, 7.582, 22.229], [-9.149, 10.585, 22.324], [-2.65, 7.524, 22.323], [-10.64, 8.075, 22.638], [-4.142, 5.025, 22.678], [0.282, 0.6, 22.889], [-6.208, 3.667, 22.886], [-0.868, 6.005, 22.968], [-7.332, 9.088, 22.997], [2.225, 7.004, 23.042], [-4.272, 10.077, 23.04], [-10.924, 5.227, 23.573], [-4.427, 2.153, 23.571], [-1.825, 3.781, 23.688], [-8.308, 6.878, 23.718], [2.328, 3.912, 24.167], [-4.183, 6.957, 24.214], [0.193, 2.53, 24.455], [-6.317, 5.591, 24.488], [0.631, 5.543, 24.787], [-5.855, 8.605, 24.834], [-2.726, 8.94, 25.071], [3.795, 5.909, 25.075], [-2.015, 6.288, 25.151], [-8.497, 9.385, 25.138], [-4.016, 4.309, 25.358], [-10.544, 7.408, 25.357], [-2.404, 1.812, 25.684], [-8.881, 4.928, 25.672], [-0.536, 8.161, 25.989], [-7.009, 11.27, 25.973], [-1.171, 3.936, 26.469], [-7.629, 7.025, 26.544], [1.853, 3.874, 26.568], [-4.691, 6.94, 26.676], [0.277, 1.502, 27.203], [-6.167, 4.52, 27.167]]}}, {"contact_face": "(101)", "contact_strains_percent": [3.8, -4.2], "area_angstrom2": 106.4, "formula": "Ga49Mo84P28Sb48", "electron_barrier_eV": 0.39, "hole_barrier_eV": 0.15, "interface_energy_J_per_m2": 1.23, "k_mesh": [4, 2, 1], "largest_force_eV_per_angstrom": 0.263, "relaxation_settled": true, "thickest_mixed_layer_angstrom": 0.0, "contact_atoms": 112, "contact_atoms_over_3.6_angstrom_from_the_semiconductors": 76, "structure_from_the_learned_potential": {"lattice_angstrom": [[4.336, 6.132, 0.0], [-13.008, 6.132, 0.0], [-5.234, 0.735, 41.482]], "species": ["P", "P", "P", "P", "Mo", "Mo", "Mo", "Mo", "Mo", "Mo", "P", "P", "Mo", "Mo", "Mo", "Mo", "Mo", "Mo", "Mo", "Mo", "Mo", "Mo", "Mo", "Mo", "P", "P", "Ga", "Ga", "Ga", "Sb", "Ga", "Sb", "Ga", "Sb", "Sb", "Sb", "Sb", "Sb", "Ga", "Ga", "Sb", "Ga", "Ga", "Ga", "Ga", "Sb", "Sb", "Ga", "Sb", "Ga", "Sb", "Sb", "Sb", "Sb", "Sb", "Ga", "Ga", "Ga", "Ga", "Sb", "Sb", "Sb", "Sb", "Ga", "Ga", "Ga", "Ga", "Sb", "Sb", "Sb", "Sb", "Ga", "Ga", "Ga", "Ga", "Sb", "Sb", "Sb", "Sb", "Ga", "Ga", "Ga", "Ga", "Sb", "Sb", "Sb", "Sb", "Ga", "Ga", "Ga", "Ga", "Sb", "Sb", "Sb", "Sb", "Ga", "Ga", "Ga", "Ga", "Sb", "Sb", "Ga", "Ga", "Sb", "Ga", "Ga", "Sb", "Ga", "Ga", "Sb", "Ga", "Ga", "Sb", "Sb", "Sb", "Ga", "Sb", "Sb", "Ga", "Ga", "Sb", "Sb", "Ga", "P", "P", "Mo", "Mo", "Mo", "Mo", "Mo", "Mo", "Mo", "Mo", "Mo", "Mo", "Mo", "Mo", "P", "P", "Mo", "Mo", "Mo", "Mo", "Mo", "Mo", "P", "P", "P", "Mo", "P", "Mo", "Mo", "Mo", "Mo", "Mo", "P", "P", "Mo", "Mo", "Mo", "Mo", "Mo", "Mo", "Mo", "Mo", "Mo", "Mo", "Mo", "Mo", "P", "P", "Mo", "Mo", "Mo", "Mo", "Mo", "Mo", "P", "P", "P", "P", "Mo", "Mo", "Mo", "Mo", "Mo", "Mo", "P", "P", "Mo", "Mo", "Mo", "Mo", "Mo", "Mo", "Mo", "Mo", "Mo", "Mo", "Mo", "Mo", "P", "P", "Mo", "Mo", "Mo", "Mo", "Mo", "Mo"], "cartesian_positions_angstrom": [[-4.511, 6.556, -16.433], [1.986, 3.499, -16.432], [-5.419, 10.411, -16.493], [1.101, 7.348, -16.469], [-8.611, 9.489, -16.247], [-2.111, 6.407, -16.214], [0.256, 5.085, -15.854], [-6.242, 8.121, -15.857], [-8.72, 6.48, -15.792], [-2.261, 3.395, -15.753], [-2.064, 9.058, -15.363], [-8.567, 12.141, -15.356], [-10.815, 7.672, -14.936], [-4.318, 4.611, -14.901], [2.402, 7.046, -14.467], [-8.42, 4.048, -14.488], [-6.77, 10.817, -14.413], [-0.286, 7.798, -14.31], [2.796, 4.366, -14.258], [-3.616, 7.467, -14.189], [0.036, 3.128, -13.952], [-6.544, 6.197, -13.823], [-1.747, 5.403, -13.778], [-8.244, 8.458, -13.684], [-5.763, 8.606, -13.5], [0.69, 5.499, -13.436], [-9.263, 6.113, -13.158], [-6.18, 3.713, -13.026], [0.288, 0.669, -12.976], [-2.529, 2.941, -12.645], [-4.258, 5.607, -12.373], [-10.671, 8.687, -12.192], [-8.273, 10.622, -12.165], [-1.868, 7.459, -11.842], [-7.135, 7.239, -11.351], [-8.715, 4.68, -10.012], [0.039, 4.841, -9.999], [-4.358, 4.688, -9.801], [-2.106, 3.266, -9.813], [-6.544, 3.133, -9.74], [-8.615, 10.648, -9.549], [2.069, 3.234, -9.528], [-6.431, 9.153, -9.514], [-8.677, 6.0, -7.676], [0.009, 6.069, -7.66], [-2.214, 1.596, -7.678], [-2.136, 7.679, -7.594], [-4.298, 6.161, -7.568], [-10.805, 7.624, -7.567], [-0.031, 0.117, -7.526], [-6.51, 7.559, -7.455], [-8.672, 4.599, -5.42], [-4.336, 4.599, -5.42], [-8.672, 10.731, -5.42], [0.0, 4.599, -5.42], [-6.504, 9.198, -5.42], [-6.504, 3.066, -5.42], [-10.84, 9.198, -5.42], [-2.168, 3.066, -5.42], [-6.504, 7.665, -3.252], [-2.168, 7.665, -3.252], [-10.84, 7.665, -3.252], [-2.168, 1.533, -3.252], [-8.672, 6.132, -3.252], [-4.336, 6.132, -3.252], [0.0, 0.0, -3.252], [0.0, 6.132, -3.252], [-8.672, 4.599, -1.084], [-4.336, 4.599, -1.084], [-8.672, 10.731, -1.084], [0.0, 4.599, -1.084], [-6.504, 9.198, -1.084], [-6.504, 3.066, -1.084], [-10.84, 9.198, -1.084], [-2.168, 3.066, -1.084], [-6.504, 7.665, 1.084], [-2.168, 7.665, 1.084], [-10.84, 7.665, 1.084], [-2.168, 1.533, 1.084], [-8.672, 6.132, 1.084], [-4.336, 6.132, 1.084], [-13.008, 6.132, 1.084], [0.0, 6.132, 1.084], [-8.672, 4.599, 3.252], [-4.336, 4.599, 3.252], [-8.672, 10.731, 3.252], [0.0, 4.599, 3.252], [-6.504, 9.198, 3.252], [-6.504, 3.066, 3.252], [2.168, 3.066, 3.252], [-2.168, 3.066, 3.252], [-6.504, 7.665, 5.42], [-2.168, 7.665, 5.42], [-10.84, 7.665, 5.42], [-2.168, 1.533, 5.42], [-8.672, 6.132, 5.42], [-4.336, 6.132, 5.42], [-13.008, 6.132, 5.42], [0.0, 6.132, 5.42], [0.004, 4.586, 7.515], [-4.33, 4.521, 7.552], [-2.23, 9.244, 7.569], [-2.143, 3.037, 7.579], [-8.735, 4.618, 7.624], [-10.834, 9.198, 7.623], [-6.52, 9.144, 7.655], [-8.66, 10.747, 7.647], [0.179, 6.191, 9.574], [-4.192, 6.008, 9.725], [-2.134, 7.631, 9.677], [-0.019, 0.24, 9.681], [-8.849, 6.234, 9.735], [-6.452, 7.472, 9.797], [-2.153, 1.791, 9.858], [-10.857, 7.951, 9.986], [0.399, 5.086, 11.782], [-9.97, 5.073, 11.891], [-9.373, 11.214, 12.114], [-6.057, 8.622, 12.142], [-2.875, 8.266, 12.224], [0.079, 7.798, 12.463], [-3.068, 5.09, 12.472], [-9.521, 8.331, 13.022], [-0.512, 2.411, 13.349], [-6.986, 5.577, 13.394], [1.521, 3.704, 13.641], [-4.886, 6.775, 13.683], [-11.763, 6.786, 13.762], [-5.324, 3.814, 13.838], [-4.068, 9.663, 14.015], [2.412, 6.582, 14.093], [-0.851, 4.874, 14.324], [-9.262, 6.048, 14.352], [-7.339, 7.951, 14.375], [-2.756, 2.97, 14.392], [-2.234, 7.373, 14.746], [-8.797, 10.457, 14.797], [-6.317, 10.109, 15.063], [0.221, 6.985, 15.18], [-3.597, 5.321, 15.662], [-10.109, 8.383, 15.713], [-0.022, 2.318, 15.751], [-6.52, 5.395, 15.787], [1.478, 4.836, 16.008], [-4.98, 7.934, 15.989], [-2.938, 9.246, 16.225], [3.531, 6.177, 16.265], [-1.772, 3.863, 16.407], [-11.434, 5.93, 16.343], [-8.284, 6.928, 16.43], [-4.913, 2.858, 16.377], [-9.089, 4.63, 16.978], [-2.577, 1.571, 17.023], [-0.873, 6.026, 17.134], [-7.357, 9.101, 17.112], [-4.971, 6.013, 17.606], [1.524, 2.928, 17.621], [-2.838, 7.361, 17.874], [-9.331, 10.414, 17.902], [-3.284, 4.352, 18.236], [-9.796, 7.397, 18.254], [0.106, 0.9, 18.477], [-6.39, 3.977, 18.478], [-0.683, 3.513, 18.572], [-7.203, 6.57, 18.589], [1.308, 5.512, 18.771], [-5.218, 8.56, 18.759], [-0.248, 8.025, 19.116], [-6.761, 11.076, 19.101], [-2.115, 1.596, 19.44], [-8.63, 4.645, 19.42], [-1.508, 5.911, 19.93], [-8.013, 8.964, 19.933], [-4.485, 5.946, 20.049], [2.016, 2.872, 20.05], [-3.005, 8.428, 20.457], [3.501, 5.348, 20.487], [-5.274, 3.667, 20.663], [-11.78, 6.719, 20.663], [0.277, 4.433, 20.687], [-6.231, 7.49, 20.696], [-2.868, 3.454, 20.833], [-9.373, 6.498, 20.84], [-7.031, 5.215, 21.306], [-0.521, 2.155, 21.303], [1.223, 6.642, 21.46], [-5.283, 9.701, 21.457], [-2.896, 6.449, 21.902], [-9.397, 9.493, 21.908], [-0.794, 7.891, 22.247], [-7.301, 10.947, 22.251], [-1.156, 4.884, 22.573], [-7.663, 7.939, 22.578], [-10.897, 7.592, 22.84], [-4.395, 4.533, 22.839], [1.458, 4.128, 22.847], [-5.063, 7.187, 22.864], [3.499, 6.187, 23.139], [-3.026, 9.236, 23.137], [-2.551, 2.494, 23.449], [-9.046, 5.544, 23.464], [-0.072, 2.331, 23.728], [-6.584, 5.365, 23.752], [0.622, 6.479, 24.22], [-5.876, 9.526, 24.239], [-2.426, 6.503, 24.319], [-8.931, 9.562, 24.338], [-5.243, 2.81, 24.993], [-11.714, 5.844, 24.968]]}, "structure_relaxed_in_r2scan": {"lattice_angstrom": [[4.336, 6.132, 0.0], [-13.008, 6.132, 0.0], [-4.937, 0.918, 41.514]], "species": ["P", "P", "P", "P", "Mo", "Mo", "Mo", "Mo", "Mo", "Mo", "P", "P", "Mo", "Mo", "Mo", "Mo", "Mo", "Mo", "Mo", "Mo", "Mo", "Mo", "Mo", "Mo", "P", "P", "Ga", "Ga", "Ga", "Sb", "Ga", "Sb", "Ga", "Sb", "Sb", "Sb", "Sb", "Sb", "Ga", "Ga", "Sb", "Ga", "Ga", "Ga", "Ga", "Sb", "Sb", "Ga", "Sb", "Ga", "Sb", "Sb", "Sb", "Sb", "Sb", "Ga", "Ga", "Ga", "Ga", "Sb", "Sb", "Sb", "Sb", "Ga", "Ga", "Ga", "Ga", "Sb", "Sb", "Sb", "Sb", "Ga", "Ga", "Ga", "Ga", "Sb", "Sb", "Sb", "Sb", "Ga", "Ga", "Ga", "Ga", "Sb", "Sb", "Sb", "Sb", "Ga", "Ga", "Ga", "Ga", "Sb", "Sb", "Sb", "Sb", "Ga", "Ga", "Ga", "Ga", "Sb", "Sb", "Ga", "Ga", "Sb", "Ga", "Ga", "Sb", "Ga", "Ga", "Sb", "Ga", "Ga", "Sb", "Sb", "Sb", "Ga", "Sb", "Sb", "Ga", "Ga", "Sb", "Sb", "Ga", "P", "P", "Mo", "Mo", "Mo", "Mo", "Mo", "Mo", "Mo", "Mo", "Mo", "Mo", "Mo", "Mo", "P", "P", "Mo", "Mo", "Mo", "Mo", "Mo", "Mo", "P", "P", "P", "Mo", "P", "Mo", "Mo", "Mo", "Mo", "Mo", "P", "P", "Mo", "Mo", "Mo", "Mo", "Mo", "Mo", "Mo", "Mo", "Mo", "Mo", "Mo", "Mo", "P", "P", "Mo", "Mo", "Mo", "Mo", "Mo", "Mo", "P", "P", "P", "P", "Mo", "Mo", "Mo", "Mo", "Mo", "Mo", "P", "P", "Mo", "Mo", "Mo", "Mo", "Mo", "Mo", "Mo", "Mo", "Mo", "Mo", "Mo", "Mo", "P", "P", "Mo", "Mo", "Mo", "Mo", "Mo", "Mo"], "cartesian_positions_angstrom": [[-4.467, 6.424, -16.36], [2.064, 3.396, -16.451], [-5.415, 10.284, -16.409], [1.084, 7.214, -16.363], [-8.558, 9.35, -16.22], [-2.085, 6.268, -16.226], [0.271, 4.914, -15.833], [-6.224, 7.956, -15.757], [-8.746, 6.366, -15.76], [-2.273, 3.281, -15.702], [-2.064, 8.953, -15.221], [-8.584, 12.004, -15.252], [-10.858, 7.57, -14.959], [-4.322, 4.463, -14.816], [2.451, 6.964, -14.416], [-8.422, 3.958, -14.41], [-6.788, 10.702, -14.362], [-0.309, 7.666, -14.208], [2.715, 4.207, -14.244], [-3.603, 7.326, -14.164], [-0.042, 2.984, -13.854], [-6.722, 6.01, -13.805], [-1.714, 5.248, -13.812], [-8.245, 8.342, -13.664], [-5.705, 8.528, -13.408], [0.716, 5.39, -13.442], [-9.365, 6.004, -13.045], [-6.263, 3.6, -12.838], [0.312, 0.547, -12.862], [-2.586, 2.851, -12.599], [-4.401, 5.588, -12.314], [-10.724, 8.55, -12.161], [-8.338, 10.494, -12.147], [-1.925, 7.315, -11.791], [-6.863, 7.429, -11.387], [-8.747, 4.76, -10.027], [0.045, 4.826, -9.977], [-4.351, 4.688, -9.783], [-2.115, 3.243, -9.81], [-6.585, 3.192, -9.731], [-8.631, 10.595, -9.549], [2.058, 3.195, -9.511], [-6.367, 9.25, -9.383], [-8.687, 6.014, -7.666], [-0.007, 6.069, -7.648], [-2.217, 1.582, -7.675], [-2.14, 7.697, -7.602], [-4.291, 6.162, -7.561], [-10.829, 7.603, -7.545], [-0.047, 0.083, -7.544], [-6.506, 7.549, -7.438], [-8.672, 4.599, -5.42], [-4.336, 4.599, -5.42], [-8.672, 10.731, -5.42], [0.0, 4.599, -5.42], [-6.504, 9.198, -5.42], [-6.504, 3.066, -5.42], [-10.84, 9.198, -5.42], [-2.168, 3.066, -5.42], [-6.504, 7.665, -3.252], [-2.168, 7.665, -3.252], [-10.84, 7.665, -3.252], [-2.168, 1.533, -3.252], [-8.672, 6.132, -3.252], [-4.336, 6.132, -3.252], [0.0, 0.0, -3.252], [0.0, 6.132, -3.252], [-8.672, 4.599, -1.084], [-4.336, 4.599, -1.084], [-8.672, 10.731, -1.084], [0.0, 4.599, -1.084], [-6.504, 9.198, -1.084], [-6.504, 3.066, -1.084], [-10.84, 9.198, -1.084], [-2.168, 3.066, -1.084], [-6.504, 7.665, 1.084], [-2.168, 7.665, 1.084], [-10.84, 7.665, 1.084], [-2.168, 1.533, 1.084], [-8.672, 6.132, 1.084], [-4.336, 6.132, 1.084], [-13.008, 6.132, 1.084], [0.0, 6.132, 1.084], [-8.672, 4.599, 3.252], [-4.336, 4.599, 3.252], [-8.672, 10.731, 3.252], [0.0, 4.599, 3.252], [-6.504, 9.198, 3.252], [-6.504, 3.066, 3.252], [2.168, 3.066, 3.252], [-2.168, 3.066, 3.252], [-6.504, 7.665, 5.42], [-2.168, 7.665, 5.42], [-10.84, 7.665, 5.42], [-2.168, 1.533, 5.42], [-8.672, 6.132, 5.42], [-4.336, 6.132, 5.42], [-13.008, 6.132, 5.42], [0.0, 6.132, 5.42], [0.057, 4.54, 7.492], [-4.338, 4.502, 7.513], [-2.228, 9.198, 7.594], [-2.118, 3.09, 7.527], [-8.692, 4.638, 7.627], [-10.805, 9.122, 7.637], [-6.507, 9.201, 7.617], [-8.68, 10.746, 7.63], [0.161, 5.982, 9.657], [-4.282, 6.346, 9.342], [-2.02, 7.591, 9.722], [0.122, 0.151, 9.736], [-8.796, 6.247, 9.747], [-6.492, 7.644, 9.842], [-2.143, 1.595, 9.667], [-10.824, 7.943, 10.006], [0.536, 5.29, 12.004], [-9.646, 5.047, 11.96], [-8.987, 11.252, 12.215], [-5.863, 8.634, 12.258], [-2.299, 8.412, 12.237], [0.756, 8.055, 12.244], [-2.492, 5.31, 12.771], [-9.035, 8.43, 13.136], [-0.102, 2.476, 13.49], [-6.558, 5.625, 13.513], [1.907, 3.771, 13.651], [-4.519, 6.879, 13.762], [-11.243, 6.901, 13.736], [-4.802, 3.901, 13.903], [-3.553, 9.733, 13.949], [2.883, 6.612, 14.178], [-0.42, 4.872, 14.564], [-8.905, 6.051, 14.41], [-6.95, 7.965, 14.562], [-2.4, 2.948, 14.485], [-1.873, 7.426, 14.87], [-8.34, 10.5, 14.918], [-5.811, 10.08, 15.118], [0.629, 7.027, 15.189], [-3.213, 5.382, 15.786], [-9.732, 8.473, 15.805], [0.386, 2.339, 15.88], [-6.138, 5.441, 15.896], [1.932, 4.939, 16.039], [-4.556, 8.023, 16.03], [-2.543, 9.311, 16.306], [3.983, 6.231, 16.384], [-1.407, 3.862, 16.557], [-10.974, 5.953, 16.319], [-7.954, 6.936, 16.555], [-4.515, 2.874, 16.411], [-8.714, 4.637, 17.135], [-2.195, 1.578, 17.146], [-0.495, 6.053, 17.209], [-7.003, 9.138, 17.188], [-4.632, 6.157, 17.711], [1.864, 3.093, 17.722], [-2.441, 7.4, 17.956], [-8.958, 10.467, 17.973], [-2.981, 4.383, 18.319], [-9.495, 7.455, 18.325], [0.575, 0.987, 18.557], [-5.939, 4.067, 18.544], [-0.362, 3.527, 18.734], [-6.882, 6.596, 18.728], [1.61, 5.496, 18.867], [-4.938, 8.536, 18.856], [0.162, 8.067, 19.19], [-6.355, 11.126, 19.192], [-1.688, 1.523, 19.533], [-8.203, 4.566, 19.52], [-1.181, 5.962, 20.055], [-7.69, 9.037, 20.08], [-4.104, 6.023, 20.169], [2.404, 2.942, 20.168], [-2.607, 8.537, 20.461], [3.893, 5.448, 20.519], [-4.861, 3.752, 20.732], [-11.362, 6.796, 20.761], [0.62, 4.468, 20.827], [-5.916, 7.514, 20.837], [-2.474, 3.465, 20.888], [-8.967, 6.518, 20.863], [-6.664, 5.246, 21.432], [-0.146, 2.184, 21.425], [1.568, 6.685, 21.55], [-4.949, 9.736, 21.548], [-2.572, 6.606, 22.016], [-9.074, 9.63, 22.044], [-0.444, 7.965, 22.306], [-6.934, 11.018, 22.359], [-0.882, 4.934, 22.645], [-7.4, 7.989, 22.667], [-10.522, 7.631, 22.944], [-4.024, 4.585, 22.915], [1.766, 4.176, 22.98], [-4.764, 7.235, 23.006], [3.81, 6.171, 23.196], [-2.738, 9.196, 23.2], [-2.19, 2.513, 23.518], [-8.7, 5.564, 23.533], [0.287, 2.33, 23.835], [-6.241, 5.335, 23.841], [0.906, 6.519, 24.321], [-5.584, 9.569, 24.365], [-2.111, 6.585, 24.42], [-8.609, 9.632, 24.466], [-4.923, 2.876, 25.061], [-11.401, 5.91, 25.107]]}}, {"contact_face": "(110)", "contact_strains_percent": [3.9, 2.2], "area_angstrom2": 106.4, "formula": "Ga49Mo96P36Sb48", "electron_barrier_eV": 0.44, "hole_barrier_eV": 0.1, "interface_energy_J_per_m2": 1.23, "rough_electron_barriers_at_the_semiconductors_upper_and_lower_faces_from_the_field_in_its_middle_eV": [0.5, 0.37], "k_mesh": [4, 2, 1], "largest_force_eV_per_angstrom": 0.136, "relaxation_settled": true, "thickest_mixed_layer_angstrom": 0.0, "contact_atoms": 132, "contact_atoms_over_3.6_angstrom_from_the_semiconductors": 97, "structure_from_the_learned_potential": {"lattice_angstrom": [[4.336, 6.132, 0.0], [-13.008, 6.132, 0.0], [0.922, -0.683, 45.113]], "species": ["Mo", "Mo", "Mo", "Mo", "Mo", "Mo", "Mo", "Mo", "Mo", "Mo", "Mo", "Mo", "Mo", "Mo", "Mo", "Mo", "Mo", "Mo", "P", "P", "P", "P", "P", "P", "Mo", "Mo", "Mo", "Ga", "Sb", "Ga", "Ga", "Ga", "Sb", "Sb", "Sb", "Sb", "Sb", "Sb", "Sb", "Ga", "Ga", "Ga", "Ga", "Sb", "Ga", "Ga", "Ga", "Ga", "Sb", "Sb", "Sb", "Sb", "Sb", "Sb", "Sb", "Ga", "Ga", "Ga", "Ga", "Sb", "Sb", "Sb", "Sb", "Ga", "Ga", "Ga", "Ga", "Sb", "Sb", "Sb", "Sb", "Ga", "Ga", "Ga", "Ga", "Sb", "Sb", "Sb", "Sb", "Ga", "Ga", "Ga", "Ga", "Sb", "Sb", "Sb", "Sb", "Ga", "Ga", "Ga", "Ga", "Sb", "Sb", "Sb", "Sb", "Ga", "Ga", "Ga", "Ga", "Ga", "Sb", "Sb", "Sb", "Ga", "Ga", "Sb", "Ga", "Ga", "Sb", "Ga", "Ga", "Ga", "Sb", "Sb", "Sb", "Sb", "Ga", "Sb", "Sb", "Sb", "Ga", "Ga", "Ga", "Ga", "Mo", "Mo", "Mo", "P", "P", "P", "P", "P", "P", "Mo", "Mo", "Mo", "Mo", "Mo", "Mo", "Mo", "Mo", "Mo", "Mo", "Mo", "Mo", "Mo", "Mo", "Mo", "Mo", "Mo", "Mo", "P", "P", "P", "P", "P", "P", "Mo", "Mo", "Mo", "Mo", "Mo", "Mo", "Mo", "Mo", "Mo", "Mo", "Mo", "Mo", "Mo", "Mo", "Mo", "Mo", "Mo", "Mo", "P", "P", "P", "P", "P", "P", "Mo", "Mo", "Mo", "Mo", "Mo", "Mo", "Mo", "Mo", "Mo", "Mo", "Mo", "Mo", "Mo", "Mo", "Mo", "Mo", "Mo", "Mo", "P", "P", "P", "P", "P", "P", "Mo", "Mo", "Mo", "Mo", "Mo", "Mo", "Mo", "Mo", "Mo", "Mo", "Mo", "Mo", "Mo", "Mo", "Mo", "Mo", "Mo", "Mo", "P", "P", "P", "P", "P", "P"], "cartesian_positions_angstrom": [[-2.702, 6.858, -16.803], [-5.765, 7.726, -16.78], [-2.868, 3.676, -16.742], [0.205, 2.76, -16.717], [-9.917, 4.813, -16.695], [-8.688, 11.807, -16.666], [-8.659, 7.404, -16.403], [1.499, 5.335, -16.366], [-5.742, 3.329, -16.392], [0.036, 7.437, -15.188], [-7.19, 5.393, -15.146], [-10.143, 9.401, -14.904], [-7.242, 9.711, -14.793], [-4.108, 8.973, -14.806], [-1.235, 4.923, -14.77], [-4.331, 5.717, -14.765], [-1.504, 1.682, -14.705], [-11.331, 6.807, -14.662], [-2.272, 7.267, -14.453], [0.484, 3.207, -14.361], [-3.405, 3.429, -14.356], [-6.119, 7.494, -14.367], [-9.546, 5.102, -14.257], [-9.08, 11.499, -14.245], [1.462, 5.46, -13.734], [-5.854, 3.37, -13.688], [-8.488, 7.323, -13.66], [-7.716, 4.819, -12.478], [-10.554, 8.167, -12.208], [-4.554, 6.072, -12.108], [-0.434, 6.062, -12.066], [-12.82, 6.407, -12.042], [-2.189, 1.496, -11.999], [-2.399, 7.744, -11.591], [-6.77, 7.49, -11.572], [-8.586, 10.87, -9.862], [-8.66, 4.588, -9.846], [-0.076, 4.606, -9.816], [-4.381, 4.579, -9.811], [2.191, 3.254, -9.813], [-2.234, 3.041, -9.773], [-6.522, 9.256, -9.643], [-6.536, 3.099, -9.471], [-10.82, 7.736, -7.67], [-8.686, 6.141, -7.64], [-4.333, 6.089, -7.618], [-12.982, 6.167, -7.612], [0.008, 6.084, -7.606], [-2.18, 1.512, -7.601], [-6.495, 7.644, -7.552], [-2.161, 7.588, -7.47], [-8.672, 4.599, -5.42], [-4.336, 4.599, -5.42], [-8.672, 10.731, -5.42], [0.0, 4.599, -5.42], [-6.504, 9.198, -5.42], [-6.504, 3.066, -5.42], [-10.84, 9.198, -5.42], [-2.168, 3.066, -5.42], [-6.504, 7.665, -3.252], [-2.168, 7.665, -3.252], [-10.84, 7.665, -3.252], [-2.168, 1.533, -3.252], [-8.672, 6.132, -3.252], [-4.336, 6.132, -3.252], [0.0, 0.0, -3.252], [0.0, 6.132, -3.252], [-8.672, 4.599, -1.084], [-4.336, 4.599, -1.084], [-8.672, 10.731, -1.084], [0.0, 4.599, -1.084], [-6.504, 9.198, -1.084], [-6.504, 3.066, -1.084], [-10.84, 9.198, -1.084], [-2.168, 3.066, -1.084], [-6.504, 7.665, 1.084], [-2.168, 7.665, 1.084], [-10.84, 7.665, 1.084], [-2.168, 1.533, 1.084], [-8.672, 6.132, 1.084], [-4.336, 6.132, 1.084], [-13.008, 6.132, 1.084], [0.0, 6.132, 1.084], [-8.672, 4.599, 3.252], [-4.336, 4.599, 3.252], [-8.672, 10.731, 3.252], [0.0, 4.599, 3.252], [-6.504, 9.198, 3.252], [-6.504, 3.066, 3.252], [2.168, 3.066, 3.252], [-2.168, 3.066, 3.252], [-6.504, 7.665, 5.42], [-2.168, 7.665, 5.42], [-10.84, 7.665, 5.42], [-2.168, 1.533, 5.42], [-8.672, 6.132, 5.42], [-4.336, 6.132, 5.42], [-13.008, 6.132, 5.42], [0.0, 6.132, 5.42], [-6.539, 9.267, 7.504], [-4.308, 4.542, 7.524], [0.025, 4.581, 7.533], [-8.696, 4.622, 7.633], [-2.124, 3.028, 7.637], [-10.826, 9.164, 7.633], [-8.705, 10.771, 7.646], [-2.192, 9.189, 7.66], [-0.019, 6.255, 9.546], [-6.555, 7.569, 9.511], [-4.327, 6.179, 9.578], [-0.029, 0.052, 9.855], [-8.756, 6.112, 9.876], [-10.861, 7.717, 9.885], [-2.174, 1.601, 9.907], [-2.185, 7.719, 9.928], [-4.511, 4.513, 11.595], [-6.417, 9.113, 11.61], [-0.01, 4.802, 11.712], [-8.516, 4.475, 12.012], [-8.428, 10.808, 12.112], [1.957, 3.098, 12.157], [-2.254, 3.198, 12.198], [-1.121, 8.126, 12.571], [-6.796, 7.003, 12.899], [-6.286, 4.577, 13.69], [0.783, 6.726, 13.81], [-9.119, 8.688, 13.846], [-2.903, 8.502, 14.435], [-10.098, 6.475, 14.446], [-1.083, 0.653, 14.484], [-3.895, 4.752, 14.521], [0.043, 4.478, 14.559], [-6.783, 8.843, 14.618], [-7.833, 11.184, 14.855], [-4.697, 10.327, 14.862], [-2.021, 2.94, 14.881], [1.184, 2.132, 14.878], [-1.777, 6.2, 14.941], [-4.909, 7.035, 14.962], [-4.891, 2.632, 15.285], [2.356, 4.656, 15.291], [-7.796, 6.62, 15.347], [0.952, 6.719, 16.508], [-9.134, 8.776, 16.522], [-6.249, 4.652, 16.57], [-0.5, 0.941, 16.86], [-10.47, 6.167, 16.867], [-3.212, 8.232, 16.882], [-3.402, 4.991, 16.924], [-0.339, 4.105, 16.921], [-6.275, 9.14, 16.939], [1.548, 2.399, 17.236], [-1.359, 6.475, 17.269], [-8.583, 4.458, 17.253], [-8.159, 10.883, 17.289], [-2.371, 2.674, 17.278], [-5.272, 6.781, 17.293], [2.398, 4.679, 17.975], [-4.823, 2.609, 17.989], [-7.729, 6.734, 18.015], [0.232, 2.853, 19.254], [-2.678, 6.969, 19.247], [-9.899, 4.933, 19.256], [-10.126, 7.85, 19.241], [0.011, 5.78, 19.244], [-7.232, 3.769, 19.251], [-12.517, 6.136, 19.271], [-2.401, 4.077, 19.274], [-5.28, 8.18, 19.275], [-7.979, 9.363, 19.267], [-2.182, 1.163, 19.254], [-5.091, 5.275, 19.263], [2.408, 4.649, 20.549], [-4.82, 2.599, 20.543], [-7.712, 6.702, 20.557], [1.525, 2.342, 21.23], [-1.372, 6.42, 21.207], [-8.603, 4.388, 21.223], [-8.131, 10.855, 21.238], [-2.339, 2.663, 21.223], [-5.234, 6.769, 21.231], [-0.525, 0.895, 21.644], [-3.417, 4.984, 21.634], [-6.314, 9.082, 21.647], [-0.295, 4.118, 21.632], [-3.19, 8.22, 21.64], [-10.418, 6.178, 21.642], [-9.162, 8.749, 21.985], [0.946, 6.709, 21.976], [-6.277, 4.669, 21.971], [2.41, 4.668, 23.287], [-4.831, 2.628, 23.283], [-7.718, 6.717, 23.304], [1.15, 2.078, 23.648], [-1.737, 6.169, 23.622], [-4.639, 10.269, 23.638], [-1.964, 2.94, 23.63], [-4.867, 7.038, 23.633], [-7.751, 11.124, 23.647], [0.093, 4.38, 24.04], [-2.816, 8.474, 24.05], [-10.038, 6.45, 24.05], [-0.888, 0.626, 24.059], [-3.787, 4.718, 24.033], [-6.692, 8.821, 24.059], [0.974, 6.69, 24.702], [-6.268, 4.656, 24.717], [-9.158, 8.748, 24.782], [-1.214, 4.909, 25.988], [-4.134, 9.026, 26.008], [-11.344, 6.938, 26.032], [1.454, 3.74, 26.028], [-1.43, 7.843, 26.002], [-8.696, 5.805, 26.028], [-0.946, 2.039, 26.012], [-3.847, 6.137, 25.976], [-6.74, 10.22, 26.041], [3.596, 5.251, 26.037], [-3.624, 3.222, 25.997], [-6.545, 7.317, 26.019], [0.968, 6.721, 27.266], [-6.275, 4.669, 27.258], [-9.163, 8.735, 27.338], [0.093, 4.445, 27.991], [-2.808, 8.526, 27.97], [-10.058, 6.452, 28.048], [-0.927, 0.645, 28.005], [-3.814, 4.733, 27.958], [-6.715, 8.812, 28.001]]}, "structure_relaxed_in_r2scan": {"lattice_angstrom": [[4.336, 6.132, 0.0], [-13.008, 6.132, 0.0], [0.948, -0.738, 45.135]], "species": ["Mo", "Mo", "Mo", "Mo", "Mo", "Mo", "Mo", "Mo", "Mo", "Mo", "Mo", "Mo", "Mo", "Mo", "Mo", "Mo", "Mo", "Mo", "P", "P", "P", "P", "P", "P", "Mo", "Mo", "Mo", "Ga", "Sb", "Ga", "Ga", "Ga", "Sb", "Sb", "Sb", "Sb", "Sb", "Sb", "Sb", "Ga", "Ga", "Ga", "Ga", "Sb", "Ga", "Ga", "Ga", "Ga", "Sb", "Sb", "Sb", "Sb", "Sb", "Sb", "Sb", "Ga", "Ga", "Ga", "Ga", "Sb", "Sb", "Sb", "Sb", "Ga", "Ga", "Ga", "Ga", "Sb", "Sb", "Sb", "Sb", "Ga", "Ga", "Ga", "Ga", "Sb", "Sb", "Sb", "Sb", "Ga", "Ga", "Ga", "Ga", "Sb", "Sb", "Sb", "Sb", "Ga", "Ga", "Ga", "Ga", "Sb", "Sb", "Sb", "Sb", "Ga", "Ga", "Ga", "Ga", "Ga", "Sb", "Sb", "Sb", "Ga", "Ga", "Sb", "Ga", "Ga", "Sb", "Ga", "Ga", "Ga", "Sb", "Sb", "Sb", "Sb", "Ga", "Sb", "Sb", "Sb", "Ga", "Ga", "Ga", "Ga", "Mo", "Mo", "Mo", "P", "P", "P", "P", "P", "P", "Mo", "Mo", "Mo", "Mo", "Mo", "Mo", "Mo", "Mo", "Mo", "Mo", "Mo", "Mo", "Mo", "Mo", "Mo", "Mo", "Mo", "Mo", "P", "P", "P", "P", "P", "P", "Mo", "Mo", "Mo", "Mo", "Mo", "Mo", "Mo", "Mo", "Mo", "Mo", "Mo", "Mo", "Mo", "Mo", "Mo", "Mo", "Mo", "Mo", "P", "P", "P", "P", "P", "P", "Mo", "Mo", "Mo", "Mo", "Mo", "Mo", "Mo", "Mo", "Mo", "Mo", "Mo", "Mo", "Mo", "Mo", "Mo", "Mo", "Mo", "Mo", "P", "P", "P", "P", "P", "P", "Mo", "Mo", "Mo", "Mo", "Mo", "Mo", "Mo", "Mo", "Mo", "Mo", "Mo", "Mo", "Mo", "Mo", "Mo", "Mo", "Mo", "Mo", "P", "P", "P", "P", "P", "P"], "cartesian_positions_angstrom": [[-2.712, 6.913, -16.776], [-5.806, 7.751, -16.754], [-2.926, 3.713, -16.707], [0.15, 2.859, -16.729], [-9.905, 4.91, -16.671], [-8.693, 11.876, -16.686], [-8.645, 7.475, -16.457], [1.478, 5.399, -16.402], [-5.785, 3.356, -16.443], [-0.059, 7.524, -15.207], [-7.206, 5.508, -15.151], [-10.255, 9.446, -14.983], [-7.254, 9.69, -14.801], [-4.115, 9.048, -14.811], [-1.245, 4.98, -14.765], [-4.341, 5.724, -14.731], [-1.567, 1.726, -14.697], [-11.37, 6.746, -14.556], [-2.335, 7.256, -14.418], [0.381, 3.175, -14.345], [-3.382, 3.462, -14.312], [-6.035, 7.547, -14.35], [-9.569, 5.124, -14.234], [-9.151, 11.539, -14.332], [1.409, 5.419, -13.764], [-5.9, 3.415, -13.749], [-8.461, 7.46, -13.764], [-7.664, 4.843, -12.429], [-10.512, 8.371, -12.296], [-4.552, 6.086, -12.077], [-0.434, 5.988, -12.058], [-12.7, 6.398, -12.041], [-2.112, 1.348, -11.982], [-2.313, 7.755, -11.598], [-6.835, 7.506, -11.582], [-8.549, 10.861, -9.844], [-8.679, 4.568, -9.863], [-0.093, 4.58, -9.801], [-4.358, 4.601, -9.808], [2.195, 3.272, -9.774], [-2.244, 2.992, -9.788], [-6.522, 9.21, -9.59], [-6.516, 3.116, -9.469], [-10.808, 7.725, -7.661], [-8.688, 6.114, -7.648], [-4.313, 6.082, -7.61], [-12.983, 6.168, -7.605], [-0.002, 6.078, -7.6], [-2.186, 1.503, -7.597], [-6.491, 7.607, -7.524], [-2.155, 7.6, -7.475], [-8.672, 4.599, -5.42], [-4.336, 4.599, -5.42], [-8.672, 10.731, -5.42], [0.0, 4.599, -5.42], [-6.504, 9.198, -5.42], [-6.504, 3.066, -5.42], [-10.84, 9.198, -5.42], [-2.168, 3.066, -5.42], [-6.504, 7.665, -3.252], [-2.168, 7.665, -3.252], [-10.84, 7.665, -3.252], [-2.168, 1.533, -3.252], [-8.672, 6.132, -3.252], [-4.336, 6.132, -3.252], [0.0, 0.0, -3.252], [0.0, 6.132, -3.252], [-8.672, 4.599, -1.084], [-4.336, 4.599, -1.084], [-8.672, 10.731, -1.084], [0.0, 4.599, -1.084], [-6.504, 9.198, -1.084], [-6.504, 3.066, -1.084], [-10.84, 9.198, -1.084], [-2.168, 3.066, -1.084], [-6.504, 7.665, 1.084], [-2.168, 7.665, 1.084], [-10.84, 7.665, 1.084], [-2.168, 1.533, 1.084], [-8.672, 6.132, 1.084], [-4.336, 6.132, 1.084], [-13.008, 6.132, 1.084], [0.0, 6.132, 1.084], [-8.672, 4.599, 3.252], [-4.336, 4.599, 3.252], [-8.672, 10.731, 3.252], [0.0, 4.599, 3.252], [-6.504, 9.198, 3.252], [-6.504, 3.066, 3.252], [2.168, 3.066, 3.252], [-2.168, 3.066, 3.252], [-6.504, 7.665, 5.42], [-2.168, 7.665, 5.42], [-10.84, 7.665, 5.42], [-2.168, 1.533, 5.42], [-8.672, 6.132, 5.42], [-4.336, 6.132, 5.42], [-13.008, 6.132, 5.42], [0.0, 6.132, 5.42], [-6.512, 9.276, 7.493], [-4.298, 4.536, 7.518], [0.044, 4.579, 7.528], [-8.668, 4.628, 7.633], [-2.109, 3.038, 7.614], [-10.818, 9.153, 7.631], [-8.691, 10.759, 7.634], [-2.18, 9.185, 7.655], [0.006, 6.26, 9.53], [-6.522, 7.584, 9.492], [-4.317, 6.151, 9.578], [-0.025, 0.045, 9.824], [-8.712, 6.094, 9.889], [-10.835, 7.688, 9.874], [-2.154, 1.628, 9.87], [-2.175, 7.703, 9.926], [-4.512, 4.505, 11.625], [-6.44, 9.126, 11.606], [0.074, 4.822, 11.717], [-8.423, 4.365, 11.964], [-8.467, 10.751, 12.094], [1.998, 3.056, 12.119], [-2.208, 3.177, 12.146], [-1.094, 8.124, 12.502], [-6.936, 6.984, 12.87], [-6.266, 4.64, 13.752], [0.755, 6.767, 13.874], [-9.183, 8.668, 13.92], [-2.912, 8.514, 14.468], [-10.13, 6.404, 14.395], [-0.998, 0.668, 14.441], [-3.822, 4.796, 14.45], [-0.008, 4.436, 14.528], [-6.751, 8.831, 14.6], [-7.847, 11.14, 14.827], [-4.724, 10.321, 14.83], [-2.007, 2.909, 14.839], [1.199, 2.134, 14.854], [-1.789, 6.21, 14.927], [-4.905, 7.037, 14.95], [-4.889, 2.724, 15.251], [2.289, 4.735, 15.277], [-7.831, 6.655, 15.364], [0.924, 6.688, 16.554], [-9.157, 8.796, 16.548], [-6.258, 4.668, 16.604], [-0.555, 0.925, 16.818], [-10.472, 6.198, 16.831], [-3.19, 8.256, 16.882], [-3.453, 4.968, 16.874], [-0.339, 4.118, 16.889], [-6.304, 9.128, 16.925], [1.491, 2.371, 17.232], [-1.426, 6.432, 17.264], [-8.625, 4.444, 17.219], [-8.138, 10.909, 17.267], [-2.36, 2.678, 17.257], [-5.249, 6.807, 17.282], [2.413, 4.654, 17.991], [-4.812, 2.589, 17.987], [-7.741, 6.716, 18.032], [0.214, 2.846, 19.266], [-2.694, 6.956, 19.257], [-9.912, 4.918, 19.243], [-10.143, 7.856, 19.245], [-0.0, 5.797, 19.246], [-7.242, 3.801, 19.262], [-12.506, 6.138, 19.259], [-2.394, 4.084, 19.251], [-5.258, 8.184, 19.272], [-7.993, 9.353, 19.258], [-2.199, 1.153, 19.255], [-5.104, 5.271, 19.257], [2.398, 4.668, 20.537], [-4.832, 2.618, 20.516], [-7.733, 6.725, 20.542], [1.506, 2.363, 21.248], [-1.396, 6.434, 21.218], [-8.638, 4.405, 21.236], [-8.147, 10.869, 21.235], [-2.347, 2.684, 21.215], [-5.256, 6.784, 21.237], [-0.541, 0.911, 21.655], [-3.437, 4.994, 21.641], [-6.332, 9.106, 21.651], [-0.32, 4.133, 21.635], [-3.222, 8.239, 21.647], [-10.457, 6.193, 21.641], [-9.178, 8.759, 22.001], [0.926, 6.729, 21.984], [-6.292, 4.667, 21.965], [2.379, 4.67, 23.289], [-4.865, 2.639, 23.281], [-7.73, 6.7, 23.321], [1.122, 2.082, 23.656], [-1.767, 6.175, 23.619], [-4.675, 10.293, 23.649], [-1.979, 2.94, 23.618], [-4.886, 7.054, 23.634], [-7.773, 11.136, 23.646], [0.057, 4.392, 24.037], [-2.85, 8.47, 24.063], [-10.076, 6.457, 24.048], [-0.919, 0.634, 24.055], [-3.798, 4.724, 24.042], [-6.7, 8.825, 24.054], [0.942, 6.71, 24.725], [-6.282, 4.655, 24.753], [-9.157, 8.75, 24.785], [-1.236, 4.879, 26.006], [-4.145, 9.013, 26.034], [-11.325, 6.93, 26.073], [1.438, 3.767, 26.03], [-1.429, 7.835, 26.015], [-8.705, 5.844, 26.043], [-0.925, 2.041, 26.014], [-3.826, 6.133, 25.996], [-6.714, 10.221, 26.028], [3.577, 5.251, 26.042], [-3.631, 3.18, 25.991], [-6.532, 7.299, 26.03], [0.987, 6.707, 27.258], [-6.246, 4.644, 27.261], [-9.172, 8.735, 27.323], [0.061, 4.43, 28.013], [-2.849, 8.497, 27.993], [-10.07, 6.468, 28.156], [-0.895, 0.665, 28.02], [-3.773, 4.721, 27.975], [-6.665, 8.848, 27.997]]}}], "notes_on_the_results": {"notes": ["the search could add or remove atoms at the chemical potentials given, as if from a reservoir, and the interface energy includes what that gained; had the two crystals been their only source, with pure elements left over, the same cells would give 1.35 J/m², or less if those elements reacted in turn", "the calculated gap is 0.2 to 0.4 eV narrower than the measured one"]}, "run_times": ["structure search with the learned potential PET-MAD, 4 runs (209 to 231 atoms): 811 to 1,309 s each on 16 vCPUs (AMD EPYC, Intel Xeon).", "r²SCAN relaxation in our DFT code, 4 runs (209 to 231 atoms): 441 to 768 s each on 60 vCPUs (AMD EPYC, Intel Xeon).", "r²SCAN single point in our DFT code (231 atoms): 429 s on 60 vCPUs (AMD EPYC).", "r²SCAN single point in our DFT code, 3 runs (209 to 229 atoms): 220 to 518 s each on 60 vCPUs (AMD EPYC)."]}